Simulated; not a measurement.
{"film": "amorphous InGaZnO₄ of low density (5.53 g/cm³)", "defect": "an oxygen vacancy", "method": "Plane-wave PAW DFT in VASP 6.6.1, with the potentials In_d, Ga_d_GW, Zn, O and H, at 450 eV, in a periodic amorphous cell of about 72 metal atoms, made self-consistent at the one k-point (¼, ¼, ¼). Each run begins with a rough one in PBEsol, which in a charged cell gives a BRMIX warning, as it starts from neutral atoms. Every run is a single point at a structure that r²SCAN relaxed in our DFT code, in a cell that a learned potential had quenched. A defect's structure is a minimum from a search about one site. It needn't be the lowest there, nor its charge the stable one. The cell has one defect for about 100 O, and a uniform background cancels any charge. Its O are matched to the perfect film's by the least movement, which also names any vacant site, and a distance from the defect is from the nearest of that site and its H. The O K edge is the absorption of X-rays by one O's 1s electron, in the dipole approximation, as the mean of three polarisations. The cell is made self-consistent, without spin, with a whole 1s electron or half of one taken from that O and from the cell, in the meta-GGA r²SCAN or LAK. With that density held, the empty levels are found at four special k-points. A line's energy is its level, plus the cost in total energy of the whole hole in the same functional, plus one constant for each method, which puts crystalline ZnO's highest peak at 537.6 eV, the median of seven published spectra, which span 1.1 eV. Lines are Gaussians, 1 eV wide at half height, and there are no vibrations or excitations of a second electron. Everything is for 528 to 548 eV. The edge is where the cross-section first reaches 0.25 Mb, the mean energy is weighted by it, and a peak is a maximum that stands out by 3% of the highest. An initial-state shift is the depth of r²SCAN's 1s level with no hole, less the mean in the perfect cell. For that, the levels of the half of the atoms that lie furthest from the defect are aligned with the perfect cell's. The O is the hydroxyl's, or at a vacancy the one within 4 Å whose level the vacancy changes most, up or down. It's compared with the O at the same site of the perfect film. A film's spectrum would be the mean over all its O. The initial-state shifts aren't corrected for the charged defect's periodic images or background. In, Ga and Zn count as bonded to O within 2.65, 2.35 and 2.5 Å, and to H within 2.45, 2.2 and 2.25, and H to O within 1.3.", "film's_making": "The film is modelled by 8 cubic, periodic and stoichiometric cells of 168 atoms, with no surface and no hydrogen of their own. A learned potential cooled each from a melt, at 10 K/ps from 1,900 to 700 K, in a swollen box that it then released, which left it less dense, with wider voids. r²SCAN relaxed the cells to zero pressure, though a cube keeps a shear stress of about 1 GPa, and aged them: it put a vacancy (neutral, and +2) or a proton at each O, or a hydride beside each metal atom, relaxed, undid that and relaxed again, and kept any form that was over 0.04 eV lower with no O–O or metal–metal bond. A wider search can still find lower ones. A sputtered or ALD film isn't made so, and its structure may differ.", "known_errors": "At three sites in r²SCAN with a whole hole, a 3×3×3 mesh in place of the four k-points changed the cross-section by 1% on average, and moved the edge and peaks by at most 0.1 eV, though a faint peak can come or go. No larger cell was tried, and no second code has repeated a spectrum.", "lab_check": "Six measured peaks of crystalline β-Ga₂O₃, In₂O₃ and Mg(OH)₂ were compared with our nearest ones. On the scale that we had fixed beforehand, from the highest peaks of ZnO and MgO, r²SCAN's with a whole hole were 1.0 eV off on average, or 30% of the peaks' spacing, which misses our bar of 15%. That matched different peaks of MgO, so after seeing the spectra we set the scale here on ZnO alone. On it the miss is 0.5 eV (15%) with a whole hole in either functional, which is no fresh test. Half a hole does as well on the oxides, but gives no separate first peak in the hydroxide. The heights weren't checked, and we found no measured spectrum of a film like these or of a defect.", "series": "O K edges: oxygen vacancies in amorphous InGaZnO₄ of low density (5.53 g/cm³)", "cell": {"name": "cell 5, site 99", "atoms_with_no_defect": "In24 Ga24 Zn24 O96", "side_Å": 13.09, "film's_density_g/cm³": 5.53}, "charge": "+2", "metals_about_the_vacant_site_in_the_perfect_film": "InGaZn2", "atoms_within_4_Å_of_the_defect_or_described_below,_by_their_numbers_in_this_cell,_xyz_in_Å": "the vacant site: 0.00 0.00 0.00; Ga 28: 1.35 1.04 -1.68; In 20: -2.00 0.14 -1.42; Zn 58: -0.38 -2.44 0.02; O 166: -1.97 -1.53 0.54; O 74: -0.23 2.15 1.51; O 124: -0.23 0.96 -2.47; Zn 61: -0.28 0.73 2.72; O 161: -2.72 1.12 0.17; O 138: 1.35 -2.58 -0.58; O 130: -1.49 -1.82 -2.02; O 117: 2.42 -0.36 -2.00; O 89: 3.09 0.37 0.62; Zn 66: 2.87 -1.39 -0.35; Ga 27: -1.76 2.61 0.60; O 163: 1.89 2.52 -0.88; O 113: 1.33 -0.44 3.00; O 92: -1.33 -0.83 3.34; Ga 45: -2.52 -1.67 2.26; Ga 41: 2.92 0.14 2.40; O 152: 0.21 -3.28 1.93; O 134: -1.08 3.66 -0.75; Zn 65: 1.21 3.46 1.53", "O": "atom 124", "is": "the most changed O within 4 Å", "neighbours_(and_how_many_O_each_metal_has)": "Ga at 1.77 Å (3 O), In at 2.18 Å (5 O), In at 2.21 Å (5 O)", "from_the_defect_Å": 2.66, "in_the_perfect_film": "Ga at 1.83 Å (4 O), In at 2.09 Å (5 O), In at 2.19 Å (5 O)", "moved_from_there_Å": 0.13, "initial-state_shift_in_r²SCAN_eV": 0.5, "of_which_the_change_from_the_perfect_film_eV": 1.01, "absorption_in_the_perfect_film": {"cross-section_in_Mb_at_every_0.5_eV_from_528_eV": {"r²SCAN, whole hole": "0.00 0.00 0.00 0.00 0.01 0.03 0.09 0.18 0.35 0.60 0.78 0.84 0.77 0.65 0.61 0.63 0.68 0.84 1.00 1.00 0.89 0.75 0.61 0.55 0.53 0.51 0.50 0.51 0.49 0.42 0.34 0.28 0.27 0.31 0.35 0.35 0.32 0.31 0.33 0.33 0.35", "r²SCAN, half a hole": "0.00 0.00 0.00 0.01 0.03 0.07 0.12 0.21 0.36 0.54 0.71 0.81 0.75 0.66 0.63 0.62 0.71 0.89 1.04 1.14 1.17 1.04 0.87 0.75 0.69 0.68 0.68 0.69 0.61 0.49 0.40 0.36 0.36 0.40 0.42 0.39 0.36 0.38 0.37 0.38 0.40", "LAK, whole hole": "0.00 0.00 0.00 0.00 0.01 0.05 0.10 0.20 0.38 0.62 0.78 0.83 0.74 0.63 0.60 0.60 0.65 0.82 0.96 0.96 0.85 0.70 0.59 0.55 0.54 0.51 0.51 0.50 0.47 0.39 0.31 0.28 0.28 0.31 0.33 0.33 0.30 0.30 0.32 0.33 0.35"}, "peaks_in_eV_(and_Mb)": {"r²SCAN, whole hole": "533.4 (0.85), 537.2 (1.03), 545.3 (0.36)", "r²SCAN, half a hole": "533.5 (0.81), 537.8 (1.17), 544.9 (0.42)", "LAK, whole hole": "533.4 (0.83), 537.2 (0.98), 545.2 (0.34)"}, "edge_eV": {"r²SCAN, whole hole": 531.74, "r²SCAN, half a hole": 531.64, "LAK, whole hole": 531.66}, "mean_energy_eV": {"r²SCAN, whole hole": 538.46, "r²SCAN, half a hole": 538.76, "LAK, whole hole": 538.4}}, "absorption_with_the_defect": {"cross-section_in_Mb_at_every_0.5_eV_from_528_eV": {"r²SCAN, whole hole": "0.00 0.00 0.00 0.00 0.01 0.08 0.24 0.47 0.90 1.12 0.95 0.66 0.54 0.50 0.44 0.43 0.47 0.52 0.63 0.76 0.82 0.81 0.69 0.54 0.52 0.58 0.56 0.53 0.50 0.47 0.40 0.32 0.29 0.29 0.33 0.39 0.40 0.37 0.34 0.32 0.31", "r²SCAN, half a hole": "0.00 0.00 0.00 0.00 0.01 0.06 0.18 0.40 0.76 1.15 1.14 0.89 0.74 0.62 0.53 0.52 0.52 0.58 0.69 0.78 0.91 0.95 0.80 0.70 0.73 0.73 0.69 0.70 0.67 0.59 0.46 0.38 0.35 0.37 0.42 0.44 0.43 0.40 0.38 0.35 0.36", "LAK, whole hole": "0.00 0.00 0.00 0.00 0.02 0.14 0.31 0.60 0.97 0.96 0.75 0.58 0.55 0.52 0.44 0.45 0.49 0.52 0.62 0.73 0.77 0.75 0.64 0.51 0.51 0.58 0.57 0.53 0.48 0.43 0.37 0.31 0.29 0.31 0.35 0.38 0.36 0.34 0.32 0.30 0.30"}, "peaks_in_eV_(and_Mb)": {"r²SCAN, whole hole": "532.5 (1.12), 538.2 (0.83), 540.6 (0.59), 545.8 (0.40)", "r²SCAN, half a hole": "532.7 (1.21), 538.3 (0.95), 540.2 (0.74), 545.5 (0.44)", "LAK, whole hole": "532.2 (1.01), 538.1 (0.77), 540.7 (0.59), 545.5 (0.38)"}, "edge_eV": {"r²SCAN, whole hole": 531.03, "r²SCAN, half a hole": 531.19, "LAK, whole hole": 530.83}, "mean_energy_eV": {"r²SCAN, whole hole": 538.28, "r²SCAN, half a hole": 538.48, "LAK, whole hole": 538.21}}, "change_from_the_perfect_film_eV": {"edge": {"r²SCAN, whole hole": -0.71, "r²SCAN, half a hole": -0.45, "LAK, whole hole": -0.83}, "mean energy": {"r²SCAN, whole hole": -0.18, "r²SCAN, half a hole": -0.28, "LAK, whole hole": -0.2}}, "run_times": ["r²SCAN ground state, with core levels and field gradients, in VASP, 2 runs (167 to 168 atoms): 621 to 653 s each on 16 vCPUs (AMD EPYC, Intel Xeon).", "r²SCAN single point with a core hole, and its absorption at that density, in VASP, 2 runs (167 to 168 atoms): 2,417 to 3,840 s each on 16 vCPUs (AMD EPYC).", "r²SCAN single point with half a core hole, and its absorption at that density, in VASP, 2 runs (167 to 168 atoms): 1,610 to 2,529 s each on 16 vCPUs (Intel Xeon).", "LAK single point with a core hole, and its absorption at that density, in VASP, 2 runs (167 to 168 atoms): 1,804 to 2,792 s each on 16 vCPUs (AMD EPYC).", "LAK ground state, with core levels and field gradients, in VASP, 2 runs (167 to 168 atoms): 580 to 640 s each on 16 vCPUs (Intel Xeon)."]}